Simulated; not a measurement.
{"property": "core-level binding energies and their shifts (XPS)", "surface": "hydroxylated monoclinic ZrO₂(-111), with 4.5 bridging OH per nm²", "species": "What this step leaves on the surface.", "step": "Co-reactant's ligand exchange, on hydroxylated monoclinic ZrO₂(-111), with 4.5 bridging OH per nm²: first Hf(NEtMe)₄ binds at O–H and loses NEtMe as HNEtMe; and in this step H₂O replaces the grafted group's NEtMe with OH, releasing HNEtMe", "equation": "O–Hf(NEtMe)₃* + H₂O → O–Hf(NEtMe)₂(OH)* + HNEtMe", "notation": "A star marks what is bound to the surface. The atoms before a grafted atom count the surface's hydrogens that its ligands have taken, and it may be bonded to more. NEtMe is ethylmethylamido.", "molecules": ["Hf(NEtMe)₄, tetrakis(ethylmethylamido)hafnium (TEMAH)", "H₂O, water", "HNEtMe, ethylmethylamine"], "structure_from": "r²SCAN+rVV10 in our DFT code relaxed it, after a search with a learned potential. In that functional the step's energy is -0.85 eV, where a negative one is downhill. That doesn't show that the step occurs, and the product may have lower forms.", "series": ["Core levels after a step on several surfaces: first Hf(NEtMe)₄ binds at X–H and loses NEtMe as HNEtMe; and in this step H₂O replaces the grafted group's NEtMe with OH, releasing HNEtMe, changing the surface", "Core levels after a step on hydroxylated monoclinic ZrO₂(-111), with 4.5 bridging OH per nm²: first M(NEtMe)₄ binds at O–H and loses NEtMe as HNEtMe; and in this step H₂O replaces the grafted group's NEtMe with OH, releasing HNEtMe, changing the central atom M", "Core levels after a step on hydroxylated monoclinic ZrO₂(-111), with 4.5 bridging OH per nm²: first HfL₄ binds at O–H and loses L as HL; and in this step H₂O replaces the grafted group's L with OH, releasing HL, changing the ligand L"], "slab": "The slab was cut from the bulk crystal, with 3 trilayers, of which the lowest is held. Water was split on it, at places that were sought with the learned potential PET-MAD and ranked in r²SCAN+rVV10. Its back has the same ending, which is held too. Here its cell has 79 O, 36 Zr, 28 H, Hf, 6 C and 2 N in all, on 1.33 nm², which makes 0.75 of the added species per nm². Every OH bridges two Zr, whereas half of those on the like face of HfO₂ are terminal, so the two differ in their sites as well as their cation.", "definition": "A binding energy is the energy that takes one electron out of that atom's core shell, with the other electrons relaxed and the nuclei held, as in the main line of an X-ray photoelectron spectrum (XPS). It counts from the clean face's vacuum level, with the substrate's own lines held where they are on the clean face, as spectra are aligned in practice. A measured spectrum counts from the sample's Fermi level, and so lies several eV lower, so it's the distances between the lines here, the substrate's included, that compare with one. A shift is this line less the other, so that a positive one is a higher binding energy. Its initial-state part is the change in the depth of the shell's Kohn–Sham level without a hole, and its final-state part is the rest, which is negative where the hole is better screened. Satellites, multiplets and vibrations are left out.", "method": "Plane-wave PAW DFT in VASP 6.6.1, in r²SCAN, HSE06 and PBEsol, all on that one structure, with a cutoff of 450 eV, real-space projectors, Gaussian smearing of 0.05 eV, the Γ point, and the Coulomb kernel cut off across the vacuum. The PAW files are O, Zr_sv, H, Hf_sv_GW, C and N_GW. Each energy is the difference of two self-consistent total energies, with and without the hole (ΔSCF). The hole is spherical and has no spin, and the rest of the core is frozen. The runs have no spin. The electron leaves the slab. Our own classical correction turns the thin slab, with a hole in every cell, into a thick solid with one hole. It treats the hole as a charge in a layered dielectric (after Komsa and Pasquarello, Phys. Rev. Lett. 110, 095505, 2013), whose permittivity is the slab's own answer to a field in r²SCAN. With a hole the bands' fillings are held, with few or no empty bands, so VASP's warnings of too few bands and of their order are expected. The energy is minimised until a step gains under 3 meV, or for at most 16 steps (twice, if those still gain over 30), in PBEsol from the ground state's orbitals, and then in each other functional from the last one's. That aims at the state which grows out of the ground state, though where the hole pulls an empty level down, electrons can drift into it. Charges are Bader's, from critic2, and count the hole's own. They're only a rough guide to a shift, since a hole makes its atom's basin swell, and the border between two atoms of one element moves easily. So a species' gain of Bader electrons overstates what the hole draws from the slab, most of all where its atom is bonded to the surface. A bond here is a distance within about 0.4 Å of the sum of two covalent radii.", "scale": "The calculation gives only differences, so each functional is made to match one measured line of each element, which no shift depends on: Hf 4f7/2 at 14.2 eV from the Fermi level in hafnium (as given by the X-Ray Data Booklet), with HSE06 made to match r²SCAN on HfCl4 gas instead; O 1s at 539.9 eV in H2O gas (as given by Ozaki et al., 2016); N 1s at 405.52 eV in NH3 gas (as given by Jana and Herbert, 2023); C 1s at 290.84 eV in CH4 gas (as given by Wang and Chong, 2025); Zr 3d5/2 at 178.8 eV from the Fermi level in zirconium (as given by the X-Ray Data Booklet), with HSE06 made to match r²SCAN on ZrCl4 gas instead. ", "known_errors": "Our lab check was on OH, water and small molecules on oxides, half of them on TiO₂. r²SCAN missed 14 measured shifts between two lines of one element in one sample by 0.30 eV on average, or 11% of their mean size (HSE06 by 0.31 eV and PBEsol by 0.29 eV), and by 1.1 at most, and had the right sign in 14 of the 14 of 0.2 eV or more. It missed 4 distances between lines of unlike elements by 0.34 eV on average, or 0.16% (HSE06 by 0.26 eV and PBEsol by 0.53 eV), and by 0.5 at most. That met our own marks. It had no case like this one, with such a species on this sort of substrate, so these values' errors may be larger. A transition metal's own line in a compound is less sure: r²SCAN missed 6 measured shifts of Ti, Cr, Fe and Co between gases by 0.45 eV on average, or 18% (HSE06 by 0.30 eV). The scale of Hf and Zr is set in a metallic crystal, and carries over to other materials less well. On such scales r²SCAN's binding energies of gases were off from measurements by -0.1 to +0.1 eV for Sn, -1.2 to -0.3 eV for Ti, -1.1 to -0.3 eV for Cr, +0.3 to +0.4 eV for Fe and +0.2 to +0.9 eV for Co (at most 0.3%), and no other element was tested. A distance between such a line and another element's has that error too, and shifts between like compounds should be surer. On the molecules by which we chose the PAW files, r²SCAN's shifts differed on average from those of all-electron PySCF, whose whole core relaxes, by 0.04 eV for Hf (2%; 3 molecules; 0.25 eV in the final-state part alone), 0.03 eV for O (2%; 8 molecules; 0.05 eV in the final-state part alone), 0.04 eV for N (1%; 8 molecules; 0.02 eV in the final-state part alone), 0.05 eV for C (1%; 10 molecules; 0.03 eV in the final-state part alone) and 0.05 eV for Zr (2%; 4 molecules; 0.05 eV in the final-state part alone). In tests on a few insulators and semiconductors, a line moved by 0.03 eV on average and 0.16 at most with the holes twice as far apart, at the same coverage (21 holes, in PBEsol); by 0.03 eV on average and 0.10 at most with a thicker slab (9 holes, in PBEsol); by 0.01 eV on average and 0.08 at most with a finer k-mesh (15 holes, in PBEsol); by 0.03 eV on average and 0.13 at most with a cutoff of 600 eV and exact projectors (9 holes, in r²SCAN). Between our thin slabs of one compound, the distance of the substrate's own lines from each other varies by up to about 0.4 eV (0.7 in SrTiO₃). No shift of a surface species from a free molecule was checked against measurements, and such a one also has the error of the face's vacuum level. The lines are for this coverage, and include the field of the species in the other cells. In three PBEsol tests outside metals, a quarter of the coverage moved a line by 0.14 to 0.37 eV, or 14 to 27% of the species' change to the vacuum level. A line also depends on its structure: bonds 0.02 Å shorter moved one molecule's Hf 4f by 0.22 eV.", "substrate": {"about": "Its own lines are of a hole on one atom near the clean slab's middle, which is only 5 Å under its outermost atoms, moved by their initial-state shifts to the mean of that element's atoms there.", "binding_energy_eV": {"Zr 3d5/2": {"r²SCAN": 186.1, "HSE06": 186.12, "PBEsol": 185.78}, "O 1s": {"r²SCAN": 534.66, "HSE06": 534.63, "PBEsol": 534.83}}, "standard_deviation_of_those_atoms'_levels_in_r²SCAN_eV": {"Zr": 0.05, "O": 0.22}, "electronic_permittivity_in_the_slab's_middle_in_r²SCAN": 4.9, "change_of_the_vacuum_level_from_the_clean_face's_in_r²SCAN_eV": -0.25}, "lines": [{"line": "Hf 4f7/2", "atom": "Hf1", "which_is": "Hf in C6H17HfN2O, bonded to 2 N and O, and to 2 O of the surface", "atoms_like_it_with_itself": 1, "bond_lengths_ang": {"N": [2.06, 2.16], "O": [2.1], "surface O": [1.9, 2.18]}, "height_over_the_clean_face's_outermost_heavy_atom_ang": 1.1, "binding_energy_eV": {"r²SCAN": 20.33, "HSE06": 20.3, "PBEsol": 20.04}, "shifts": [{"from": "free Hf(NEtMe)4's Hf bonded to 4 N", "eV": {"r²SCAN": 0.19, "HSE06": 0.18, "PBEsol": 0.18}, "initial-state_part_in_r²SCAN_eV": 0.91, "final-state_part_in_r²SCAN_eV": -0.72}], "in_r²SCAN": {"bader_charge_without_and_with_the_hole_e": [2.46, 2.53], "species'_gain_of_bader_electrons_with_the_hole": 0.39, "correction_for_the_hole's_images_already_included_eV": 2.73}}, {"line": "O 1s", "atom": "O2", "which_is": "O in C6H17HfN2O, bonded to H and Hf, and to Zr of the surface", "atoms_like_it_with_itself": 1, "bond_lengths_ang": {"H": [0.96], "Hf": [2.1], "surface Zr": [2.21]}, "height_over_the_clean_face's_outermost_heavy_atom_ang": 0.9, "binding_energy_eV": {"r²SCAN": 536.78, "HSE06": 536.79, "PBEsol": 536.78}, "shifts": [{"from": "the substrate's own line", "eV": {"r²SCAN": 2.12, "HSE06": 2.15, "PBEsol": 1.95}, "initial-state_part_in_r²SCAN_eV": 0.96, "final-state_part_in_r²SCAN_eV": 1.16}, {"from": "free H2O's O bonded to 2 H", "eV": {"r²SCAN": -3.12, "HSE06": -3.11, "PBEsol": -3.12}, "initial-state_part_in_r²SCAN_eV": 0.18, "final-state_part_in_r²SCAN_eV": -3.3}], "in_r²SCAN": {"bader_charge_without_and_with_the_hole_e": [-1.34, -0.84], "species'_gain_of_bader_electrons_with_the_hole": 0.22, "correction_for_the_hole's_images_already_included_eV": 2.64}}, {"line": "N 1s", "atom": "N3", "which_is": "N in C6H17HfN2O, bonded to 2 C and Hf, and to Zr of the surface", "atoms_like_it_with_itself": 1, "bond_lengths_ang": {"C": [1.47, 1.47], "Hf": [2.16], "surface Zr": [2.52]}, "height_over_the_clean_face's_outermost_heavy_atom_ang": 1.0, "binding_energy_eV": {"r²SCAN": 402.5, "HSE06": 402.6, "PBEsol": 402.68}, "shifts": [{"from": "free Hf(NEtMe)4's N bonded to 2 C and Hf", "eV": {"r²SCAN": -0.25, "HSE06": -0.22, "PBEsol": -0.26}, "initial-state_part_in_r²SCAN_eV": 0.74, "final-state_part_in_r²SCAN_eV": -0.99}], "in_r²SCAN": {"bader_charge_without_and_with_the_hole_e": [-1.31, -1.21], "species'_gain_of_bader_electrons_with_the_hole": 0.21, "correction_for_the_hole's_images_already_included_eV": 2.69}}, {"line": "C 1s", "atom": "C4", "which_is": "C in C6H17HfN2O, bonded to 3 H and N", "atoms_like_it_with_itself": 2, "bond_lengths_ang": {"H": [1.09, 1.1, 1.1], "N": [1.45]}, "height_over_the_clean_face's_outermost_heavy_atom_ang": 4.1, "binding_energy_eV": {"r²SCAN": 290.4, "HSE06": 290.43, "PBEsol": 290.38}, "shifts": [{"from": "free Hf(NEtMe)4's C bonded to 3 H and N (the mean of 4 such atoms, at 290.79 eV in r²SCAN, which lie from 290.73 to 290.92)", "eV": {"r²SCAN": -0.39, "HSE06": -0.38, "PBEsol": -0.38}, "initial-state_part_in_r²SCAN_eV": 0.25, "final-state_part_in_r²SCAN_eV": -0.64}], "in_r²SCAN": {"bader_charge_without_and_with_the_hole_e": [0.41, -0.74], "species'_gain_of_bader_electrons_with_the_hole": 0.17, "range_of_the_like_atoms'_initial-state_shifts_from_this_one_eV": [0.0, 0.07], "correction_for_the_hole's_images_already_included_eV": 3.08}}, {"line": "N 1s", "atom": "N5", "which_is": "N in C6H17HfN2O, bonded to 2 C and Hf", "atoms_like_it_with_itself": 1, "bond_lengths_ang": {"C": [1.45, 1.46], "Hf": [2.06]}, "height_over_the_clean_face's_outermost_heavy_atom_ang": 3.1, "binding_energy_eV": {"r²SCAN": 402.22, "HSE06": 402.27, "PBEsol": 402.41}, "shifts": [{"from": "free Hf(NEtMe)4's N bonded to 2 C and Hf", "eV": {"r²SCAN": -0.53, "HSE06": -0.54, "PBEsol": -0.52}, "initial-state_part_in_r²SCAN_eV": 0.22, "final-state_part_in_r²SCAN_eV": -0.75}], "in_r²SCAN": {"bader_charge_without_and_with_the_hole_e": [-1.33, -1.21], "species'_gain_of_bader_electrons_with_the_hole": 0.2, "correction_for_the_hole's_images_already_included_eV": 2.96}}, {"line": "C 1s", "atom": "C6", "which_is": "C in C6H17HfN2O, bonded to 2 H, N and C", "atoms_like_it_with_itself": 2, "bond_lengths_ang": {"H": [1.09, 1.1], "N": [1.46], "C": [1.53]}, "height_over_the_clean_face's_outermost_heavy_atom_ang": 3.8, "binding_energy_eV": {"r²SCAN": 290.32, "HSE06": 290.37, "PBEsol": 290.36}, "shifts": [{"from": "free Hf(NEtMe)4's C bonded to 2 H, N and C", "eV": {"r²SCAN": -0.5, "HSE06": -0.49, "PBEsol": -0.48}, "initial-state_part_in_r²SCAN_eV": 0.24, "final-state_part_in_r²SCAN_eV": -0.74}], "in_r²SCAN": {"bader_charge_without_and_with_the_hole_e": [0.41, -0.71], "species'_gain_of_bader_electrons_with_the_hole": 0.14, "range_of_the_like_atoms'_initial-state_shifts_from_this_one_eV": [0.0, 0.1], "correction_for_the_hole's_images_already_included_eV": 3.06}}, {"line": "C 1s", "atom": "C7", "which_is": "C in C6H17HfN2O, bonded to 3 H and C", "atoms_like_it_with_itself": 2, "bond_lengths_ang": {"H": [1.09, 1.09, 1.09], "C": [1.51]}, "height_over_the_clean_face's_outermost_heavy_atom_ang": 2.1, "binding_energy_eV": {"r²SCAN": 289.28, "HSE06": 289.3, "PBEsol": 289.28}, "shifts": [{"from": "free Hf(NEtMe)4's C bonded to 3 H and C", "eV": {"r²SCAN": -0.82, "HSE06": -0.81, "PBEsol": -0.83}, "initial-state_part_in_r²SCAN_eV": 0.22, "final-state_part_in_r²SCAN_eV": -1.04}], "in_r²SCAN": {"bader_charge_without_and_with_the_hole_e": [0.0, -1.11], "species'_gain_of_bader_electrons_with_the_hole": 0.12, "correction_for_the_hole's_images_already_included_eV": 2.8}}, {"line": "Zr 3d5/2", "atom": "Zr8", "which_is": "surface Zr bonded to 6 O, and to N of the species", "atoms_like_it_with_itself": 1, "bond_lengths_ang": {"O": [2.08, 2.08, 2.09, 2.18, 2.19, 2.31], "species N": [2.52]}, "height_over_the_clean_face's_outermost_heavy_atom_ang": -1.5, "binding_energy_eV": {"r²SCAN": 186.04, "HSE06": 186.09, "PBEsol": 185.72}, "shifts": [{"from": "the substrate's own line", "eV": {"r²SCAN": -0.06, "HSE06": -0.03, "PBEsol": -0.07}, "initial-state_part_in_r²SCAN_eV": -0.06, "final-state_part_in_r²SCAN_eV": 0.0}], "in_r²SCAN": {"bader_charge_without_and_with_the_hole_e": [2.64, 2.67], "correction_for_the_hole's_images_already_included_eV": 2.44}}, {"line": "O 1s", "atom": "O9", "which_is": "surface O bonded to 3 Zr, and to Hf of the species", "atoms_like_it_with_itself": 1, "bond_lengths_ang": {"Zr": [2.19, 2.23, 2.34], "species Hf": [2.18]}, "height_over_the_clean_face's_outermost_heavy_atom_ang": -1.0, "binding_energy_eV": {"r²SCAN": 534.61, "HSE06": 534.63, "PBEsol": 534.77}, "shifts": [{"from": "the substrate's own line", "eV": {"r²SCAN": -0.06, "HSE06": 0.0, "PBEsol": -0.06}, "initial-state_part_in_r²SCAN_eV": -0.07, "final-state_part_in_r²SCAN_eV": 0.01}], "in_r²SCAN": {"bader_charge_without_and_with_the_hole_e": [-1.36, -0.84], "correction_for_the_hole's_images_already_included_eV": 2.49}}, {"line": "Zr 3d5/2", "atom": "Zr10", "which_is": "surface Zr bonded to 6 O, and to O of the species", "atoms_like_it_with_itself": 1, "bond_lengths_ang": {"O": [2.06, 2.11, 2.17, 2.2, 2.23, 2.24], "species O": [2.21]}, "height_over_the_clean_face's_outermost_heavy_atom_ang": -1.3, "doubt": "Its energy was slow to settle, probably as electrons drifted into a level that the hole pulls down. So every functional's value may include some or all of that transfer, and a measured line may be split, or lie higher. ", "binding_energy_eV": {"r²SCAN": 186.39, "HSE06": 186.47, "PBEsol": 186.05}, "shifts": [{"from": "the substrate's own line", "eV": {"r²SCAN": 0.29, "HSE06": 0.34, "PBEsol": 0.27}, "initial-state_part_in_r²SCAN_eV": 0.19, "final-state_part_in_r²SCAN_eV": 0.1}], "in_r²SCAN": {"bader_charge_without_and_with_the_hole_e": [2.68, 2.72], "correction_for_the_hole's_images_already_included_eV": 2.43}}, {"line": "O 1s", "atom": "O11", "which_is": "surface O bonded to Zr, and to Hf of the species", "atoms_like_it_with_itself": 1, "bond_lengths_ang": {"Zr": [2.09], "species Hf": [1.9]}, "hydrogen_bonds": ["accepted from O, 2.04 Å from the H"], "height_over_the_clean_face's_outermost_heavy_atom_ang": 0.4, "binding_energy_eV": {"r²SCAN": 534.54, "HSE06": 534.5, "PBEsol": 534.7}, "shifts": [{"from": "the substrate's own line", "eV": {"r²SCAN": -0.12, "HSE06": -0.13, "PBEsol": -0.13}, "initial-state_part_in_r²SCAN_eV": -0.21, "final-state_part_in_r²SCAN_eV": 0.09}], "in_r²SCAN": {"bader_charge_without_and_with_the_hole_e": [-1.24, -0.75], "correction_for_the_hole's_images_already_included_eV": 2.6}}], "agreement_of_the_functionals": {"shifts_whose_sign_they_agree_on": 10, "shifts_whose_sign_they_disagree_on": 0, "other_shifts_within_0.1_eV_of_zero_in_one_or_more": 2, "their_mean_span": "0.04 eV, or 6% of the shifts' mean size"}, "clean_face's_top_atoms'_binding_energies_in_r²SCAN_eV": ["O bonded to H and 2 Zr, 0.0 Å deep: 535.68", "O bonded to H and 2 Zr, 0.3 Å deep: 536.22", "Zr bonded to 7 O, 1.2 Å deep: 186.55", "O bonded to 3 Zr, 1.2 Å deep: 534.07", "Zr bonded to 6 O, 1.7 Å deep: 185.88", "O bonded to 4 Zr, 2.6 Å deep: 534.58", "Zr bonded to 7 O, 2.0 Å deep: 186.24", "O bonded to 3 Zr, 1.8 Å deep: 534.34", "O bonded to 3 Zr, 2.8 Å deep: 534.17"], "structure": {"about": "In Å, with z along the outward normal. The atoms with lines are numbered, and the rest of the species and the slab's nearest atoms follow.", "cell_ang": [[11.97, 0.0, 0.0], [-4.981, 11.115, 0.0], [0.0, 0.0, 25.0]], "atoms": ["Hf1 0.00 0.00 0.00", "O2 0.91 1.87 -0.28", "N3 0.99 -1.91 -0.11", "C4 0.67 0.78 2.92", "N5 -0.35 0.33 2.00", "C6 -1.67 0.23 2.62", "C7 -0.89 -3.18 0.95", "Zr8 0.98 -2.04 -2.63", "O9 0.56 0.05 -2.10", "Zr10 1.48 2.06 -2.41", "O11 -1.73 -0.06 -0.77", "C -2.30 1.57 2.98", "H -2.40 2.19 2.08", "H -1.71 2.12 3.71", "H -3.29 1.42 3.40", "H -1.60 -0.40 3.53", "H -2.34 -0.30 1.93", "H 1.64 0.83 2.42", "H 0.78 0.10 3.78", "H 0.47 1.78 3.32", "C 0.59 -3.10 0.66", "C 2.34 -1.52 0.33", "H -1.13 -4.11 1.47", "H -1.49 -3.14 0.04", "H -1.20 -2.35 1.59", "H 0.93 -4.01 0.14", "H 1.13 -3.09 1.62", "H 3.07 -2.32 0.14", "H 2.37 -1.31 1.41", "H 2.69 -0.63 -0.22", "H 0.59 2.67 0.14", "H -2.71 -1.82 -1.07", "O 2.49 1.19 -3.98", "O 0.95 -2.39 -4.68", "O -0.32 -3.58 -2.12", "O 2.96 -1.41 -2.83", "Zr -1.63 0.41 -2.80", "O 2.90 3.61 -2.36", "H 4.71 -1.36 -0.78", "O 3.23 1.02 -1.48", "H -1.70 -5.14 -0.73", "O 0.37 3.89 -2.06", "O 2.20 -3.83 -2.36", "O -0.35 2.01 -3.63", "O -1.12 -1.52 -3.45", "O -3.20 -2.57 -1.45", "O 5.11 -2.15 -1.16", "H 3.71 1.58 -0.86", "O -3.60 -0.17 -2.75", "Zr 0.68 -5.45 -2.40", "O -1.24 -5.89 -1.12", "O -2.68 2.26 -2.61", "O 2.37 -6.41 -1.38", "Zr -2.12 -3.52 -3.16", "Zr 4.13 -3.22 -2.85"]}, "run_times": ["the ground state of a slab in VASP, in PBEsol and then r²SCAN and then HSE06, with its answer to a field (152 atoms): 4,607 s on 16 vCPUs (AMD EPYC).", "a core hole of a slab in VASP, in PBEsol and then r²SCAN and then HSE06, 11 runs (152 atoms): 1,883 to 2,832 s each on 16 vCPUs (AMD EPYC, Intel Xeon)."]}